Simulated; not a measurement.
{"formula": "Zr4Co2Ga5", "space_group": "P2/m", "property": "orbital make-up of the electronic states", "method": {"name": "r²SCAN, with Löwdin's projections of the states", "program": "our DFT code", "known_error": "In our tests on 61 crystals, our DFT code and VASP agreed within 0.05 eV on a centre and 1 point on a share nine times in ten, but another choice of orbitals often changes a share by 10 to 60% of itself, and typically moves a centre by 0.1 eV, or by 0.3 for an early metal's d and 0.7 for a metal's p."}, "notes": ["Our DFT code projects the states on free atoms' orbitals, made orthogonal by Löwdin's method, and our own script averages over energy, so counts and shares are approximate.", "A shell's centre is the mean energy of the middle 80% of its filled states, over all its element's atoms, and its marks are the means around their 10% and 90% points. Its count includes its share of the bonds, so a formally empty shell has one too.", "Energies are from the Fermi level, and states are counted down to −12 eV, or −17 for Zr 4d, Ga 4s and Ga 4p. A shell may have gaps between its marks, so its centre is a mean and needn't be a level. Weight in a distant band can pull a mark far out, and the centre too.", "Densities of states are of both spins, and are converged to about 5%, except beside narrow peaks and in dips. Those at the Fermi level are averaged over about 0.1 eV, so beside a steep edge they take in its tail.", "The rest of the states lies in shells that aren't named, such as most elements' outer s, or in no orbital, as between the atoms. Most metals' empty p shells aren't projected on, so their neighbours' counts and shares take in part of that weight.", "The remaining notes are on the crystal's structure and ground state.", "r²SCAN puts the magnetic metals Cr, Fe and Co too low in energy beside many of their compounds, so one that has been made can seem unstable, most of all where that element is among its competing phases.", "r²SCAN can give a metal moments that are too large, or that the real one lacks, and can choose the wrong order."], "structure": {"cell": {"a": 6.824, "b": 3.202, "c": 8.715, "beta": 94.5}, "sites": [["Zr", "2m", 0.2635, 0, 0.555], ["Zr", "2m", 0.3317, 0, 0.1319], ["Co", "2n", 0.4304, 0.5, 0.3595], ["Ga", "1b", 0, 0.5, 0], ["Ga", "2n", 0.0542, 0.5, 0.3074], ["Ga", "2n", 0.3159, 0.5, 0.8421]], "relaxed_in": "r²SCAN", "starting_structure": "a calculated one from the Alexandria database"}, "values": {"filled_shells": {"Zr 4d": {"electrons_per_atom": 3.1, "centre_eV": -2.17, "lower_mark_eV": -5.3, "upper_mark_eV": -0.4}, "Co 3d": {"electrons_per_atom": 7.8, "centre_eV": -2.14, "lower_mark_eV": -3.4, "upper_mark_eV": -0.9}, "Ga 4s": {"electrons_per_atom": 1.1, "centre_eV": -6.57, "lower_mark_eV": -9.1, "upper_mark_eV": -2.8}, "Ga 4p": {"electrons_per_atom": 2.2, "centre_eV": -2.89, "lower_mark_eV": -7.1, "upper_mark_eV": -0.6}}, "states_at_the_fermi_level_per_eV_per_atom": 0.45, "mean_states_per_eV_per_atom_in_ranges_from_the_fermi_level": {"−1.5 to 0 eV": 0.79, "−0.3 to 0 eV": 0.55, "0 to 0.3 eV": 0.41, "0 to 1.5 eV": 0.49}, "shares_at_the_fermi_level_percent": {"Zr 4d": 49, "Ga 4p": 26, "Co 3d": 17, "Ga 4s": 3, "the rest": 6}, "states_at_the_fermi_level_per_eV_per_atom_of_its_element": {"Zr 4d": 0.6, "Co 3d": 0.41, "Ga 4s": 0.027, "Ga 4p": 0.25}}, "ground_state": {"method": "r²SCAN", "program": "our DFT code", "energy_above_hull_meV_per_atom": 109, "magnetic_order": "antiferromagnetic"}, "notes_on_the_results": {"notes": ["Within 1.5 eV of the Fermi level the density of states, per eV and atom and averaged over about 0.1 eV, is highest (1.21) at the lower end of that range. Within 1.5 eV of the Fermi level it is lowest (0.40) at +0.20 eV."]}, "run_times": {"this_property": ["Our DFT code, r²SCAN single point with density of states (22 atoms, 176 k-points, 840-point k-mesh for the density of states, spin-polarised): 3.8 min on 16 vCPUs (AMD EPYC)."]}}